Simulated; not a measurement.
{"formula": "Mg2MnPd8", "space_group": "C2/m", "property": "orbital make-up of the electronic states", "method": {"name": "r²SCAN, with Löwdin's projections of the states", "program": "our DFT code", "known_error": "In our tests on 61 crystals, our DFT code and VASP agreed within 0.05 eV on a centre and 1 point on a share nine times in ten, but another choice of orbitals often changes a share by 10 to 60% of itself, and typically moves a centre by 0.1 eV, or by 0.3 for an early metal's d and 0.7 for a metal's p."}, "notes": ["Our DFT code projects the states on free atoms' orbitals, made orthogonal by Löwdin's method, and our own script averages over energy, so counts and shares are approximate.", "A shell's centre is the mean energy of the middle 80% of its filled states, over all its element's atoms, and its marks are the means around their 10% and 90% points. Its count includes its share of the bonds, so a formally empty shell has one too.", "Energies are from the Fermi level, and states are counted down to −12 eV. A shell may have gaps between its marks, so its centre is a mean and needn't be a level. Weight in a distant band can pull a mark far out, and the centre too.", "Densities of states are of both spins, and are converged to about 5%, except beside narrow peaks and in dips. Those at the Fermi level are averaged over about 0.1 eV, so beside a steep edge they take in its tail.", "The rest of the states lies in shells that aren't named, such as most elements' outer s, or in no orbital, as between the atoms. Most metals' empty p shells aren't projected on, so their neighbours' counts and shares take in part of that weight.", "The remaining notes are on the crystal's structure and ground state.", "r²SCAN can give a metal moments that are too large, or that the real one lacks, and can choose the wrong order."], "values": {"filled_shells": {"Mn 3d": {"electrons_per_atom": 5.4, "centre_eV": -3.01, "lower_mark_eV": -4.6, "upper_mark_eV": -1.2}, "Pd 4d": {"electrons_per_atom": 9.5, "centre_eV": -2.53, "lower_mark_eV": -4.4, "upper_mark_eV": -0.7}}, "states_at_the_fermi_level_per_eV_per_atom": 0.45, "mean_states_per_eV_per_atom_in_ranges_from_the_fermi_level": {"−1.5 to 0 eV": 1.41, "−0.3 to 0 eV": 0.78, "0 to 0.3 eV": 0.29, "0 to 1.5 eV": 0.33}, "shares_at_the_fermi_level_percent": {"Pd 4d": 77, "Mn 3d": 2, "the rest": 21}, "states_at_the_fermi_level_per_eV_per_atom_of_its_element": {"Mn 3d": 0.11, "Pd 4d": 0.48}}, "structure": {"cell": {"a": 13.966, "b": 4.008, "c": 6.209, "beta": 106.37}, "sites": [["Mg", "4i", 0.2768, 0, 0.3475], ["Mn", "2a", 0, 0, 0], ["Pd", "4i", 0.0946, 0, 0.4544], ["Pd", "4i", 0.1782, 0, 0.9115], ["Pd", "4i", 0.3598, 0, 0.8134], ["Pd", "4i", 0.4583, 0, 0.2725]], "relaxed_in": "r²SCAN", "starting_structure": "a calculated one from the Alexandria database"}, "ground_state": {"method": "r²SCAN", "program": "our DFT code", "energy_above_hull_meV_per_atom": 22, "magnetic_order": "antiferromagnetic"}, "notes_on_the_results": {"notes": ["Within 1.5 eV of the Fermi level the density of states, per eV and atom and averaged over about 0.1 eV, is highest (1.99) at −1.35 eV. Within 1.5 eV of the Fermi level it is lowest (0.26) at +0.25 eV."]}, "run_times": {"this_property": ["Our DFT code, r²SCAN single point with density of states (22 atoms, 243 k-points, 1,734-point k-mesh for the density of states, spin-polarised): 5.2 min on 16 vCPUs (Intel Xeon)."]}}